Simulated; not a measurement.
{"formula": "Li2CeCmMo4O16", "space_group": "P-4", "property": "band gap", "method": {"name": "HSE06, without phonons or spin–orbit coupling", "program": "dft", "known_error": "We have no test on such magnets, and in our tests on four magnetic dioxides of actinides HSE06 missed the measured gap by 0.3 eV on average."}, "notes": ["Whether the gap is direct is left open, since the calculated cell is nearly 2 copies of a smaller one, whose bands it folds together.", "Spin–orbit coupling, which is left out, splits a partly filled f shell, and may change this gap markedly.", "The remaining notes are on the crystal's structure and ground state.", "Nearly all the compounds of Cm from which the hull is built are copies of like elements' compounds, so a missing competing phase is likelier than usual.", "r²SCAN+U can choose the wrong magnetic order, or give one to a crystal that really has none."], "caution": "Some of these results are doubtful; see the notes after them.", "structure": {"cell": {"a": 5.248, "c": 11.339}, "sites": [["Li", "2g", 0, 0.5, 0.2699], ["Ce", "1a", 0, 0, 0], ["Cm", "1d", 0.5, 0.5, 0.5], ["Mo", "1b", 0, 0, 0.5], ["Mo", "1c", 0.5, 0.5, 0], ["Mo", "2g", 0, 0.5, 0.7469], ["O", "4h", 0.1496, 0.245, 0.4161], ["O", "4h", 0.1503, 0.7364, 0.8333], ["O", "4h", 0.2394, 0.3478, 0.6599], ["O", "4h", 0.2581, 0.6508, 0.0845]], "relaxed_in": "r²SCAN+U (U = 1 eV on Ce and 2.7 eV on Mo)", "starting_structure": "a guess, made by putting other elements into another crystal's structure, with its cell estimated from like compounds, by learned potentials and a fit to DFT's volumes"}, "values": {"band_gap_eV": 2.3, "gap_type": null, "least_direct_gap_eV": null, "band_gap_with_spin_orbit_eV": null, "sizes_of_the_largest_moments_within_atomic_spheres_μB": {"Cm": 6.5, "Ce": 0.95}}, "ground_state": {"method": "r²SCAN+U", "program": "dft", "energy_above_hull_meV_per_atom": 10, "band_gap_eV": 0.81, "band_gap_with_spin_orbit_eV": 0.76, "magnetic_order": "ferromagnetic", "kind_of_order_is_decided_in_this_method": false}, "notes_on_the_results": {"notes": ["HSE06's state is the lower of two that were found with the d or f orbitals filled differently, by 47 meV per atom.", "HSE06 with spin–orbit coupling isn't set up here for magnets. The change that the coupling makes in r²SCAN+U would leave a gap of 2.25 eV, but what it does to this partly filled shell there needn't hold in HSE06.", "The remaining notes are on the crystal's structure and ground state.", "The magnetic order is undecided, since the lowest states are too close to rank with confidence.", "The gap depends on the order: in r²SCAN+U and on the same k-points, another state, with opposed spins and no net moment, has a gap that is 0.09 eV wider."]}, "run_times": {"this_property": ["HSE06 single point with band energies, 2 runs (24 atoms, 32 k-points, bands at 2 k-points, spin-polarised): 3.5 to 6.1 min each on 16 vCPUs (Intel Xeon).", "PBEsol+U single point, 2 runs (24 atoms, 8 k-points, spin-polarised): 27 to 31 s each on 4 vCPUs (Intel Xeon).", "PBEsol+U search for the lowest filling of the orbitals (24 atoms, 8 k-points, spin-polarised, light settings): 71 s on 4 vCPUs (Intel Xeon).", "Together these used 2.7 vCPU-hours."]}}